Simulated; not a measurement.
{"formula": "Y2NiAl7", "space_group": "I4_1md", "property": "electric field gradients and quadrupole couplings", "method": {"name": "r²SCAN", "program": "our DFT code", "known_error": "In our tests on 74 crystals, 83 quadrupole couplings of various elements lay typically 10% from the measured ones, and within 25% four times in five, though small ones can be far off."}, "notes": ["The gradients are for atoms at rest. Vzz is the tensor's principal value of largest size. A coupling is the size of eQVzz/h, for the isotope's tabulated quadrupole moment Q (Stone, IAEA, INDC(NDS)-0833, 2021). A site's number counts its element's sites in the structure's order.", "The gradient at Ni is less sure than the known error says. In our repeats of gradients over 0.3 × 10²¹ V/m² that passed our other checks, our DFT code's and VASP's sizes differed by over a quarter at 17 of 48 sites of Ni and 12 of 44 of Ir, against 4% of all others."], "caution": "Some of these results are doubtful; see the notes after them.", "values": {"sites": {"Y1": {"Vzz_1e21_V_per_m2": -4.08, "asymmetry": 0.88}, "Y2": {"Vzz_1e21_V_per_m2": 4.84, "asymmetry": 0.92}, "Ni": {"Vzz_1e21_V_per_m2": 0.52, "asymmetry": 0.64, "isotope": "61Ni", "quadrupole_coupling_size_MHz": 2.03, "highest_NQR_line_MHz": 1.08}, "Al1": {"Vzz_1e21_V_per_m2": 0.07, "asymmetry": 0.19, "Vzz_axis": "at right angles to c", "isotope": "27Al", "quadrupole_coupling_size_MHz": 0.242, "highest_NQR_line_MHz": 0.072}, "Al2": {"Vzz_1e21_V_per_m2": -0.48, "asymmetry": 0.92, "Vzz_axis": "along c (towards a neighbouring Al)", "isotope": "27Al", "quadrupole_coupling_size_MHz": 1.72, "highest_NQR_line_MHz": 0.46}, "Al3": {"Vzz_1e21_V_per_m2": -1.57, "asymmetry": 0.36, "Vzz_axis": "along c (towards a neighbouring Ni)", "isotope": "27Al", "quadrupole_coupling_size_MHz": 5.56, "highest_NQR_line_MHz": 1.63}, "Al4": {"Vzz_1e21_V_per_m2": -1.62, "asymmetry": 0.72, "Vzz_axis": "at 21° to its shortest bond (to Ni)", "isotope": "27Al", "quadrupole_coupling_size_MHz": 5.74, "highest_NQR_line_MHz": 1.59}}}, "structure": {"cell": {"a": 5.87, "c": 21.658}, "sites": [["Y", "4a", 0, 0, 0], ["Y", "4a", 0, 0, 0.4973], ["Ni", "4a", 0, 0, 0.6856], ["Al", "4a", 0, 0, 0.1909], ["Al", "4a", 0, 0, 0.3044], ["Al", "4a", 0, 0, 0.7919], ["Al", "16c", 0.2322, 0.2551, 0.8755]], "relaxed_in": "r²SCAN", "starting_structure": "a guess, made by putting other elements into another crystal's structure, and relaxing or resizing it with learned potentials"}, "ground_state": {"method": "r²SCAN", "program": "our DFT code", "energy_above_hull_meV_per_atom": 76, "magnetic_order": "none"}, "notes_on_the_results": {"notes": ["At Al1, a coarser mesh of k-points changes the gradient by 14%.", "By Löwdin's projections, Al2's p orbital along the axis of Vzz holds 0.78 electrons, and the two across it 0.80 each on average; Al3's p orbital along the axis of Vzz holds 0.82 electrons, and the two across it 0.78 each on average; Al4's p orbital along the axis of Vzz holds 0.85 electrons, and the two across it 0.71 each on average. These counts move charge from anions to cations, so they compare only between sites with like neighbours, and to about 0.03 electron. In our tests an imbalance of under 0.2 electron followed the gradient poorly.", "At Y1, Y2 and Ni, a coarser mesh of k-points may change the gradient by up to a quarter, or by 0.04 × 10²¹ V/m² where it is small.", "Where the asymmetry is near 1, Vzz's sign and axis say little."]}, "run_times": {"this_property": ["Our DFT code, r²SCAN single point with electric field gradients, 2 runs (20 atoms): 8 s (243 k-points) and 26 s (512 k-points) on 16 vCPUs.", "Our DFT code, r²SCAN single point (20 atoms, 243 k-points): 19 s on 16 vCPUs (Intel Xeon).", "Together these used 14 vCPU-minutes."]}}